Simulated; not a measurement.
{"formula": "C8H11FeO5", "space_group": "P2_1/m", "property": "effective masses", "method": {"name": "r²SCAN+rVV10 without spin–orbit coupling or phonons, as the bare bands' conductivity masses, averaged over each edge's carriers at 300 K", "program": "The DFT code and BoltzTraP2 26.3.1", "known_error": "We have no test on magnets or on bands as narrow as its electrons' and holes', whose masses depend strongly on the functional, and whose real carriers often hop as small polarons."}, "notes": ["The layers lie in the bc plane.", "A carrier's mass is the harmonic mean over directions.", "The distance to the next band is the least at one k-point, among the states within 0.1 eV of the edge.", "The moments are held in their order, which a real crystal may have lost at 300 K. Another order, even of nearly the same energy, can halve or double a heavy mass.", "Values are capped at 50 mₑ. A heavier mass is only rough, and the interpolation's noise can make it far too light.", "Coordinates of k are in the reciprocal axes of the conventional cell.", "The remaining notes are on the crystal's structure and ground state.", "Without a U, the gap in r²SCAN+rVV10 of a compound with moments on an open d shell can be several times too narrow.", "r²SCAN+rVV10 can choose the wrong magnetic order, or give one to a crystal that really has none."], "caution": "Some of these results are doubtful; see the notes after them.", "values": {"electron_mass_mₑ": "over 50", "electron_masses_by_direction_mₑ": {"along b": "over 50", "at 7° from a": "over 50", "at 7° from the normal to the ab plane": "over 50"}, "electron_mass_within_layers_mₑ": "over 50", "electron_density_of_states_mass_mₑ": 29, "effective_density_of_conduction_states_at_300_K_per_cm3": 4e+21, "conduction_bottom_at": "zone-boundary point k = (0, 0, 0.5)", "distance_to_the_next_conduction_band_of_its_spin_eV": 0.04, "hole_mass_mₑ": 3.2, "hole_masses_by_direction_mₑ": {"along b": 1.1, "at 8° from a": "over 50", "at 8° from the normal to the ab plane": "over 50"}, "hole_mass_within_layers_mₑ": 2.1, "hole_density_of_states_mass_mₑ": 6.6, "effective_density_of_valence_states_at_300_K_per_cm3": 4.2e+20, "valence_top_at": "zone-boundary point k = (0, 0.5, 0.5)", "distance_to_the_next_valence_band_of_its_spin_eV": 0.27}, "structure": {"cell": {"a": 7.713, "b": 6.885, "c": 8.499, "beta": 107.2}, "sites": [["Fe", "2a", 0, 0, 0], ["H", "2e", 0.1698, 0.25, 0.1923], ["H", "2e", 0.4381, 0.25, 0.0583], ["H", "2e", 0.5813, 0.25, 0.5515], ["H", "4f", 0.1499, 0.5622, 0.6033], ["H", "4f", 0.2853, 0.0625, 0.503], ["H", "4f", 0.4283, 0.0619, 0.8083], ["H", "4f", 0.4345, 0.0585, 0.2928], ["C", "2e", 0.5629, 0.25, 0.1626], ["C", "2e", 0.713, 0.25, 0.5246], ["C", "2e", 0.7165, 0.25, 0.0845], ["C", "2e", 0.8484, 0.25, 0.6953], ["C", "4f", 0.28, 0.5672, 0.5755], ["C", "4f", 0.436, 0.5665, 0.7355], ["O", "2e", 0.1169, 0.25, 0.0742], ["O", "4f", 0.1024, 0.5877, 0.2371], ["O", "4f", 0.227, 0.5873, 0.9485]], "relaxed_in": "r²SCAN+rVV10", "starting_structure": "a measured one from the Crystallography Open Database"}, "ground_state": {"method": "r²SCAN+rVV10", "program": "dft", "energy_above_hull_meV_per_atom": 104, "magnetic_order": "antiferromagnetic"}, "notes_on_the_results": {"notes": ["The conduction band comes within 0.02 eV of its bottom at the zone-boundary point k = (0, 0.5, 0.5) too.", "Electrons, whose edge lies at the zone-boundary point k = (0, 0, 0.5): 160 mₑ along b, 940 at 7° from a and 1700 at 7° from the normal to the ab plane, with a harmonic mean of 380. Within the layers the mass runs from 160 mₑ along b to 1700 along c, with a harmonic mean of 290. Their band comes within 0.02 eV of that edge at the zone-boundary point k = (0, 0.5, 0.5), where the gap counts as direct. Their density-of-states mass, with all bands and valleys, is 29.4 mₑ. At the edge's own wavevector, the next band of its spin lies 0.09 eV higher. Among the states within 0.1 eV of the edge, that vertical distance falls to about 0.04 eV.", "Holes, whose edge lies at the zone-boundary point k = (0, 0.5, 0.5): 1.08 mₑ along b, 67 at 8° from a and 210 at 8° from the normal to the ab plane, with a harmonic mean of 3.17. Within the layers the mass runs from 1.08 mₑ along b to 150 along c, with a harmonic mean of 2.14, or 2.11 with the heavier counted as 50. Their density-of-states mass, with all bands and valleys, is 6.58 mₑ. At the edge's own wavevector, the next band of its spin lies 0.40 eV lower. Among the states within 0.1 eV of the edge, that vertical distance falls to about 0.27 eV.", "HSE06 puts the valence top at zone-boundary point k = (0, 0.5, 0), so the holes' masses may differ from these.", "The gap of these bands, 1.69 eV, is well under HSE06's, 3.64, but HSE06 can overstate the gaps of such compounds, so either may be the nearer."]}, "run_times": {"this_property": ["r²SCAN+rVV10 single point with band energies, 6 runs (50 atoms, 96 k-points, spin-polarised): from 31 s (bands at 1 k-point) to 99 s (bands at 306 k-points) on 16 vCPUs (AMD EPYC), summing to 7.1 min.", "BoltzTraP2, band interpolation and Boltzmann transport (50 atoms, 10 bands, 591 irreducible k-points): 8 s on 4 vCPUs (AMD EPYC).", "Together these used 1.9 vCPU-hours."]}}